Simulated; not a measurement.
{"formula": "Ti2Ir2GaAl", "space_group": "P-6m2", "property": "relaxed structure and formation energy", "method": {"name": "r²SCAN", "program": "dft", "known_error": "On alloys and other crystals with few anions or none in our tests, it missed measured formation enthalpies by 0.05 eV per atom and volumes by 1.5% on average. Its competing phases and elements may have used any of our builds. Put on one zero, their energies agreed within 0.13 meV per atom in nine of ten, but about one magnetic run in fifty ended in another state."}, "notes": ["A learned potential took the relaxation's first steps, and DFT finished it. No distortion of lower symmetry was looked for, except any that an order of spins or orbitals brings, so the crystal may be unstable against one.", "The values with spin–orbit coupling rest on a further run, with no atom moved and the spins started along c. All the others leave it out.", "The hull is built from a list of measured and predicted phases of these elements, in the same method. Most of those were relaxed by a learned potential and then loosely by DFT, which in a few left the potential's cell as it was.", "In our tests the cohesive energies of 22 transition metals missed by 0.4 eV per atom on average, and a compound carries its elements' errors in proportion.", "The states at the Fermi level are averaged over about 0.1 eV.", "A label such as Ir1 counts that element's sites, in the structure's order.", "Our list of phases has no other structure of this formula, so none was compared."], "caution": "Some of these results are doubtful; see the notes after them.", "values": {"formation_energy_eV_per_atom": -0.81, "energy_above_hull_meV_per_atom": 105, "cohesive_energy_eV_per_atom": 5.82, "band_gap_eV": 0.0, "states_at_fermi_level_per_eV_per_atom": 0.4, "unenhanced_sommerfeld_coefficient_mJ_per_K2_per_mol_of_atoms": 0.95, "density_g_per_cm3": 10.8, "volume_Å3_per_atom": 14.78, "magnetic_order": "antiferromagnetic", "kind_of_order_is_decided_in_this_method": true, "net_moment_μB_per_formula_unit": 0.0, "formation_energy_with_spin_orbit_eV_per_atom": -0.802, "band_gap_with_spin_orbit_eV": 0.0, "states_at_fermi_level_with_spin_orbit_per_eV_per_atom": 0.4, "dimensions_of_bonding": 3, "is_polar": false, "nearest_neighbours_Å": {"Ir–Al": 2.53, "Ir–Ga": 2.53, "Ti–Ti": 2.61}, "neighbours": {"Ti": "2 Ti at 2.61 and 2.73 Å, 3 Ga at 2.85 Å, 6 Ir (3 at 2.85 and 3 at 2.87 Å) and 3 Al at 2.87 Å", "Ir1": "3 Al at 2.53 Å, 2 Ga at 2.67 Å and 6 Ti at 2.87 Å", "Ir2": "3 Ga at 2.53 Å, 2 Al at 2.67 Å and 6 Ti at 2.85 Å", "Ga": "5 Ir (3 at 2.53 and 2 at 2.67 Å) and 6 Ti at 2.85 Å", "Al": "5 Ir (3 at 2.53 and 2 at 2.67 Å) and 6 Ti at 2.87 Å"}, "shortest_distances_of_other_pairs_Å": {"Ir–Ir": 3.68, "Ga–Al": 3.68}, "lowest_mixture_of_other_formulas": [{"formula": "TiIrGa", "space_group": "P-62m", "share_of_atoms": 0.5, "formation_energy_eV_per_atom": -0.865, "structure_is_from": "Alexandria"}, {"formula": "Ti13Ir8Al9", "space_group": "R3m", "share_of_atoms": 0.216, "formation_energy_eV_per_atom": -0.921, "structure_is_by_analogy": true}, {"formula": "Ir2TiAl", "space_group": "I4/mmm", "share_of_atoms": 0.161, "formation_energy_eV_per_atom": -1.078, "structure_is_from": "OQMD"}, {"formula": "Ti8Ir7Al15", "space_group": "Imm2", "share_of_atoms": 0.123, "formation_energy_eV_per_atom": -0.896, "structure_is_by_analogy": true}], "energy_above_that_mixture_meV_per_atom": 105}, "structure": {"cell": {"a": 4.377, "c": 5.344}, "sites": [["Ti", "2g", 0, 0, 0.2553], ["Ir", "1c", "1/3", "2/3", 0], ["Ir", "1f", "2/3", "1/3", 0.5], ["Ga", "1d", "1/3", "2/3", 0.5], ["Al", "1e", "2/3", "1/3", 0]], "relaxed_in": "r²SCAN", "before_relaxation": {"source": "a calculated one from the Open Quantum Materials Database", "space_group": "P-6m2", "cell": {"a": 4.417, "c": 5.3}, "sites": [["Ti", "2g", 0, 0, 0.2518], ["Ir", "1c", "1/3", "2/3", 0], ["Ir", "1f", "2/3", "1/3", 0.5], ["Ga", "1d", "1/3", "2/3", 0.5], ["Al", "1e", "2/3", "1/3", 0]]}}, "notes_on_the_results": {"notes": ["The formation energy is relative to ω-Ti (lower in r²SCAN than its usual form), fcc Ir, α-Ga and fcc Al.", "DFT often gives a metal weak moments that the real one lacks, so this one's may not be real."]}, "run_times": {"relaxation_and_ground_state": ["The learned potential PET-MAD, first guess at the structure, which DFT may not use (6 atoms): 12 s on 4 vCPUs (AMD EPYC).", "r²SCAN single point, 9 runs: from 6 s (6 atoms, 448 k-points, light settings) to 35 s (12 atoms, 224 k-points, spin-polarised, light settings) on 4 vCPUs (AMD EPYC), summing to 2.8 min.", "r²SCAN single point, 4 runs (12 atoms, spin-polarised): from 11 s (256 k-points, light settings) to 50 s (864 k-points) on 16 vCPUs (AMD EPYC), summing to 1.8 min.", "r²SCAN relaxation, 5 runs (spin-polarised): from 10 s (6 atoms, 567 k-points, 5 steps) to 46 s (12 atoms, 864 k-points, 6 steps) on 16 vCPUs, summing to 2.0 min.", "r²SCAN single point, 2 runs (spin-polarised, light settings): 47 s (6 atoms, 448 k-points) and 90 s (12 atoms, 224 k-points) on 4 vCPUs (AMD EPYC).", "r²SCAN single point with band energies (12 atoms, 864 k-points, bands at 228 k-points, spin-polarised): 77 s on 16 vCPUs (AMD EPYC).", "r²SCAN single point with density of states (12 atoms, 135 k-points, 1,080-point k-mesh for the density of states, spin-polarised): 25 s on 16 vCPUs (AMD EPYC).", "r²SCAN+SOC single point with density of states (12 atoms, 135 k-points, 1,080-point k-mesh for the density of states): 75 s on 16 vCPUs (AMD EPYC).", "Together these used 2.2 vCPU-hours."]}}